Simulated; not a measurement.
{"formula": "ScTiRhIr", "space_group": "F-43m", "property": "Bader charges", "method": {"name": "r²SCAN, with Bader's analysis of the density", "program": "our DFT code", "known_error": "In our tests on over 100 crystals, our DFT code's and VASP's mean charges of an element differed by 0.01 e in the median, and by about 0.3 e at most, in perchlorates, where our DFT code's match a calculation with all the electrons."}, "notes": ["A Bader charge is not an oxidation state: in a salt it's usually smaller, and in an alloy it also counts how the atoms share the space.", "Our own script averages the atoms' charges, and gives any maximum of the density on a bond between two like atoms of a non-metal or metalloid to those atoms.", "Electrons between the atoms, as in an electride, count as an atom's unless the density has a maximum there.", "The values leave out spin–orbit coupling."], "structure": {"cell": {"a": 6.304}, "sites": [["Sc", "4a", 0, 0, 0], ["Ti", "4b", 0.5, 0.5, 0.5], ["Rh", "4c", 0.25, 0.25, 0.25], ["Ir", "4d", 0.75, 0.75, 0.75]], "relaxed_in": "r²SCAN", "starting_structure": "a calculated one from the Alexandria database"}, "values": {"mean_charges_e": {"Sc": 1.6, "Ti": 1.51, "Rh": -1.2, "Ir": -1.9}, "mean_basin_volumes_Å3": {"Sc": 9.3, "Ti": 9.7, "Rh": 19.9, "Ir": 23.8}}, "ground_state": {"method": "r²SCAN", "program": "our DFT code", "energy_above_hull_meV_per_atom": 60, "magnetic_order": "none"}, "run_times": {"this_property": ["Our DFT code, r²SCAN single point with Bader charges (4 atoms, 15×15×15 k-mesh): 14 s on 4 vCPUs (Intel Xeon)."]}}